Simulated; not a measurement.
{"material": "amorphous SiO₂/largely crystalline HfO₂ with an oxide layer of 75% Li and 25% Y", "family": "dipole layers between amorphous silica and largely crystalline hafnia", "design": {"dopant": "Y", "codopant": "Li", "share": 75}, "added_cations_1e14_per_cm2": {"Li": 5.44, "Y": 1.81}, "method": "Learned potentials made this structure. NEP89 quenched the two films, and PET-MAD relaxed them, and then, with every mass set to 25 u, melted the middle of the stack at 5000 K, held it at 3200 K for 4.5 ps, cooled it to 1400 K in 9 ps and then to 100 K, and relaxed it. r²SCAN at 500 eV (PAW, Γ point, dipole correction) then relaxed it for up to 12 steps, towards 0.12 eV/Å. Atoms tagged 0 stayed where the potentials put them, and those tagged 2 moved as one body. The undoped stacks' and crystalline oxides' values were calculated beforehand in the DFT code, with the same PAW files. A threshold shift is the vacuum step of a blank, which is the same stack with a layer of HfO₂, less this stack's.", "check_against_measurements": "This method missed its check: for six elements, differences between mean shifts were 0.32 V off, where 0.25 was allowed and predicting no change gives 0.44. That supports a large change's direction, and not its size. The other quantities are unchecked. No measured shift was compared for Li. Measured with Y alone, in other stacks: −0.14 V for 0.1 nm of its oxide, and −0.22 V for 0.7 nm (Zheng et al., IEEE Transactions on Electron Devices, 2022).", "limits": "There is no silicon channel, gate metal or fixed charge, and the layer was put at the interface by hand. The potentials have no explicit long-range electrostatics. PET-MAD's energies favour large dipoles more than r²SCAN's do, so it probably exaggerates differences between layers. The slab's free faces can set its gap. The melt's height is fixed by an assumed volume for each oxide, which the added thickness mostly repeats.", "note": "This is one small glass. Its step scatters from glass to glass by 0.6 to 1.2 V, depending on the layer, so only the mean of many is a prediction. A state's shares are as the DFT code divides it among the atoms, and another division would give other shares.", "zero_of_the_shifts": "The blank only adds HfO₂ to HfO₂, which should shift nothing, yet its vacuum step lies 0.26 ± 0.05 V from that of the stack with no layer, for an unknown cause. So the zero of these shifts is unsure by about that much, and those from the blank were mostly more negative than the measured ones.", "threshold_shift_of_all_cells_V": {"mean": -0.751, "standard_error": 0.082, "cells": 127, "mean_from_the_stack_with_no_layer": -0.49}, "r2SCAN": {"vacuum_step_hafnia_less_silica_eV": -1.916, "slab_gap_eV": 2.367, "highest_filled_state_shares": {"O": 0.94, "Si": 0.04, "Hf": 0.0, "Li": 0.02, "Y": 0.0}, "lowest_empty_state_shares": {"O": 0.45, "Si": 0.0, "Hf": 0.52, "Li": 0.01, "Y": 0.01}, "threshold_shift_V": 0.948, "largest_force_left_eV_per_angstrom": 0.101, "dopants": {"Li": {"effective_coordination_number": 2.64, "oxygen_bond_angstrom": 1.969, "share_of_its_oxygens_on_Si": 0.47, "share_of_its_oxygens_on_Hf": 0.58}, "Y": {"effective_coordination_number": 4.22, "oxygen_bond_angstrom": 2.22, "share_of_its_oxygens_on_Si": 0.45, "share_of_its_oxygens_on_Hf": 0.64}}, "Si_O_Si_bridges": 43, "oxygens_on_one_Si": 10, "O_O_bonds": 0}, "structure_from_the_learned_potentials": {"cell_angstrom": [10.5, 10.5, 28.0], "elements": "O O O Si O O Si O O Si Si Si O O Si Si O Si O Si O Si Si Si O O Si O Si O O O Si Si O O Si O O Si O O Si O O O O O O O O O O Si O Si Si O O Si O O O O O O O O Si O O O O Hf Hf O O O O O O O O Hf Hf O O Hf O O O Hf O O O O Hf Hf O O O O Hf O Hf O O O Hf O Hf Hf O O O O O Hf Hf Hf O O O Hf Hf O O Hf O Hf O O O Hf O Hf O O O O Hf O Hf O O Li O O Li Li O Y O Li Y Li Li O", "tags": "01101111001111000100001000001101110101111011110100001100111001111000101021211221222121121211111111222211122221221211122112212211122222112112221111111111111111", "positions_angstrom": [[9.99, 1.163, 5.422], [6.796, 1.419, 11.059], [5.274, 7.791, 18.242], [6.334, 0.602, 7.212], [10.096, 8.395, 9.391], [7.67, 4.465, 12.912], [9.096, 3.674, 13.181], [9.793, 8.824, 13.093], [8.33, 4.993, 7.915], [7.31, 4.896, 9.179], [0.071, 1.765, 9.301], [4.418, 8.643, 9.925], [7.684, 9.453, 11.618], [0.384, 2.993, 10.294], [10.016, 8.405, 7.803], [2.273, 7.023, 7.032], [2.165, 5.665, 6.134], [7.124, 5.721, 11.993], [5.89, 4.426, 8.498], [10.462, 2.546, 6.211], [2.137, 4.033, 8.203], [7.879, 7.685, 5.989], [2.794, 1.805, 12.301], [8.198, 4.75, 6.298], [9.816, 9.944, 7.302], [5.176, 10.099, 6.66], [4.969, 8.501, 6.882], [7.59, 0.715, 6.193], [8.168, 2.177, 10.762], [7.2, 5.955, 10.364], [8.616, 7.689, 7.426], [3.607, 1.576, 13.647], [0.885, 4.028, 11.409], [8.285, 8.491, 12.804], [2.608, 6.528, 8.557], [7.886, 3.582, 10.032], [9.007, 10.452, 5.977], [2.068, 3.25, 12.212], [3.748, 4.916, 10.371], [6.376, 10.452, 11.577], [1.717, 0.461, 12.081], [3.49, 7.952, 6.437], [4.09, 5.958, 11.616], [8.054, 6.929, 12.463], [9.162, 1.207, 9.89], [5.75, 6.587, 15.513], [8.546, 9.016, 5.225], [10.286, 4.555, 12.463], [6.987, 0.029, 8.577], [0.841, 7.789, 7.081], [8.214, 6.169, 5.455], [1.482, 3.083, 5.85], [4.306, 7.37, 10.882], [5.803, 8.067, 14.797], [6.249, 7.796, 6.144], [5.566, 3.624, 7.099], [2.493, 5.143, 9.36], [5.54, 5.605, 12.336], [1.238, 0.666, 9.427], [2.477, 4.132, 6.618], [10.492, 2.224, 7.794], [8.956, 2.375, 12.2], [5.291, 9.746, 10.666], [2.916, 9.341, 9.979], [2.994, 5.958, 12.774], [5.664, 2.043, 7.412], [4.088, 3.887, 6.471], [4.992, 8.235, 8.471], [2.352, 0.251, 10.485], [6.736, 4.058, 6.051], [1.264, 5.323, 10.463], [9.41, 3.754, 5.868], [3.606, 0.488, 20.761], [1.447, 9.527, 16.81], [2.193, 5.745, 21.246], [4.36, 2.59, 17.625], [9.951, 4.637, 17.289], [8.814, 2.246, 22.726], [8.816, 9.242, 22.727], [2.133, 5.726, 19.091], [1.078, 0.496, 20.961], [6.329, 3.997, 20.961], [0.756, 9.246, 22.773], [6.322, 2.096, 17.448], [10.11, 0.495, 22.353], [9.408, 3.36, 14.721], [7.062, 4.037, 17.187], [2.194, 9.245, 21.246], [5.45, 0.354, 18.308], [8.815, 5.747, 22.728], [5.823, 0.154, 13.073], [8.664, 3.972, 18.625], [9.909, 2.294, 18.238], [8.603, 0.618, 14.242], [7.592, 5.677, 19.127], [7.502, 2.27, 19.1], [3.379, 7.299, 18.553], [3.3, 2.427, 15.503], [8.857, 7.49, 20.769], [3.564, 9.243, 22.719], [8.858, 0.49, 20.77], [0.755, 2.246, 22.774], [6.835, 0.353, 14.746], [2.849, 0.527, 16.76], [6.411, 6.037, 17.492], [6.33, 0.498, 20.961], [3.604, 3.992, 20.763], [1.076, 3.995, 20.958], [4.857, 7.495, 22.348], [1.41, 2.179, 14.877], [7.446, 9.246, 21.254], [2.192, 2.246, 21.246], [7.872, 9.444, 19.162], [6.003, 2.245, 22.774], [4.044, 4.167, 15.02], [2.362, 7.426, 16.819], [1.594, 9.351, 14.885], [4.857, 0.494, 22.346], [10.11, 3.994, 22.352], [0.13, 2.831, 16.311], [2.357, 2.2, 19.19], [1.079, 7.494, 20.96], [6.331, 7.497, 20.963], [3.126, 3.986, 18.541], [4.857, 3.995, 22.347], [6.004, 5.745, 22.775], [1.984, 3.722, 16.884], [9.277, 0.354, 18.329], [5.867, 1.989, 15.449], [7.444, 2.246, 21.253], [3.562, 2.243, 22.716], [3.564, 5.746, 22.718], [0.757, 5.744, 22.773], [10.11, 7.494, 22.352], [0.011, 0.626, 16.474], [6.598, 9.186, 17.7], [3.606, 7.491, 20.761], [7.674, 0.467, 16.953], [7.221, 8.591, 14.108], [8.855, 3.994, 20.77], [7.445, 5.746, 21.255], [6.004, 9.247, 22.774], [3.548, 0.659, 18.635], [7.653, 7.572, 17.174], [10.401, 9.214, 18.146], [9.012, 7.852, 18.85], [2.667, 9.284, 18.855], [3.461, 1.425, 10.839], [0.305, 7.269, 10.556], [5.852, 3.809, 14.531], [4.456, 5.457, 17.989], [3.461, 6.238, 14.829], [5.721, 9.365, 15.82], [0.929, 5.723, 17.48], [0.151, 0.167, 13.941], [3.335, 9.62, 13.985], [8.444, 9.808, 9.435], [4.426, 8.073, 13.99]]}, "structure_after_r2SCAN": {"cell_angstrom": [10.5, 10.5, 28.0], "elements": "O O O Si O O Si O O Si Si Si O O Si Si O Si O Si O Si Si Si O O Si O Si O O O Si Si O O Si O O Si O O Si O O O O O O O O O O Si O Si Si O O Si O O O O O O O O Si O O O O Hf Hf O O O O O O O O Hf Hf O O Hf O O O Hf O O O O Hf Hf O O O O Hf O Hf O O O Hf O Hf Hf O O O O O Hf Hf Hf O O O Hf Hf O O Hf O Hf O O O Hf O Hf O O O O Hf O Hf O O Li O O Li Li O Y O Li Y Li Li O", "tags": "01101111001111000100001000001101110101111011110100001100111001111000101021211221222121121211111111222211122221221211122112212211122222112112221111111111111111", "positions_angstrom": [[9.99, 1.163, 5.422], [6.744, 1.562, 10.953], [5.132, 8.131, 18.107], [6.334, 0.602, 7.212], [10.087, 8.409, 9.39], [7.597, 4.556, 12.817], [9.014, 3.784, 13.104], [9.645, 8.987, 13.047], [8.33, 4.993, 7.915], [7.31, 4.896, 9.179], [0.051, 1.766, 9.292], [4.383, 8.686, 9.887], [7.58, 9.568, 11.508], [0.352, 3.006, 10.272], [10.016, 8.405, 7.803], [2.273, 7.023, 7.032], [2.165, 5.665, 6.134], [7.022, 5.828, 11.95], [5.89, 4.426, 8.498], [10.462, 2.546, 6.211], [2.137, 4.033, 8.203], [7.879, 7.685, 5.989], [2.739, 1.88, 12.221], [8.198, 4.75, 6.298], [9.816, 9.944, 7.302], [5.176, 10.099, 6.66], [4.969, 8.501, 6.882], [7.59, 0.715, 6.193], [8.169, 2.226, 10.726], [7.12, 5.989, 10.329], [8.616, 7.689, 7.426], [3.508, 1.684, 13.597], [0.83, 4.083, 11.352], [8.141, 8.642, 12.74], [2.608, 6.528, 8.557], [7.965, 3.653, 10.032], [9.007, 10.452, 5.977], [2.032, 3.33, 12.139], [3.71, 4.953, 10.375], [6.294, 10.588, 11.427], [1.678, 0.523, 12.032], [3.49, 7.952, 6.437], [4.024, 6.037, 11.583], [7.891, 7.067, 12.445], [9.148, 1.214, 9.894], [5.545, 6.879, 15.382], [8.546, 9.016, 5.225], [10.231, 4.631, 12.4], [6.987, 0.029, 8.577], [0.841, 7.789, 7.081], [8.214, 6.169, 5.455], [1.482, 3.083, 5.85], [4.367, 7.425, 10.859], [5.595, 8.342, 14.641], [6.249, 7.796, 6.144], [5.566, 3.624, 7.099], [2.47, 5.15, 9.345], [5.446, 5.652, 12.35], [1.201, 0.658, 9.398], [2.477, 4.132, 6.618], [10.492, 2.224, 7.794], [8.938, 2.435, 12.178], [5.187, 9.877, 10.558], [2.856, 9.331, 9.964], [2.863, 6.131, 12.667], [5.664, 2.043, 7.412], [4.088, 3.887, 6.471], [4.992, 8.235, 8.471], [2.324, 0.266, 10.445], [6.736, 4.058, 6.051], [1.209, 5.359, 10.399], [9.41, 3.754, 5.868], [3.454, 0.857, 20.588], [1.284, 9.863, 16.699], [2.042, 6.114, 21.073], [4.228, 2.934, 17.488], [9.826, 4.965, 17.142], [8.662, 2.615, 22.552], [8.664, 9.611, 22.554], [1.979, 6.081, 18.932], [0.927, 0.864, 20.787], [6.178, 4.366, 20.788], [0.605, 9.615, 22.599], [6.181, 2.436, 17.254], [9.958, 0.864, 22.18], [9.251, 3.541, 14.664], [6.92, 4.385, 17.019], [2.043, 9.614, 21.073], [5.298, 0.698, 18.128], [8.663, 6.116, 22.555], [5.698, 0.344, 12.903], [8.504, 4.326, 18.448], [9.737, 2.626, 18.108], [8.424, 0.779, 14.141], [7.447, 6.039, 18.958], [7.327, 2.63, 18.934], [3.231, 7.649, 18.397], [3.17, 2.7, 15.357], [8.706, 7.858, 20.595], [3.413, 9.612, 22.546], [8.706, 0.86, 20.596], [0.604, 2.615, 22.6], [6.639, 0.619, 14.592], [2.696, 0.867, 16.616], [6.258, 6.376, 17.322], [6.179, 0.866, 20.787], [3.453, 4.361, 20.59], [0.925, 4.364, 20.785], [4.706, 7.864, 22.174], [1.279, 2.468, 14.753], [7.294, 9.615, 21.08], [2.041, 2.615, 21.072], [7.701, 9.788, 18.995], [5.852, 2.614, 22.601], [3.898, 4.43, 14.838], [2.203, 7.757, 16.688], [1.401, 9.638, 14.789], [4.706, 0.863, 22.173], [9.958, 4.364, 22.179], [0.026, 3.134, 16.209], [2.207, 2.565, 19.02], [0.928, 7.863, 20.786], [6.179, 7.866, 20.789], [2.976, 4.346, 18.365], [4.706, 4.364, 22.174], [5.853, 6.114, 22.602], [1.857, 4.08, 16.717], [9.105, 0.685, 18.174], [5.708, 2.293, 15.271], [7.293, 2.615, 21.079], [3.411, 2.612, 22.543], [3.413, 6.115, 22.544], [0.606, 6.113, 22.599], [9.958, 7.863, 22.179], [-0.131, 0.948, 16.374], [6.432, 9.518, 17.529], [3.455, 7.86, 20.588], [7.505, 0.787, 16.784], [7.035, 8.807, 13.989], [8.703, 4.362, 20.596], [7.293, 6.115, 21.081], [5.852, 9.616, 22.601], [3.411, 1.026, 18.473], [7.49, 7.918, 16.984], [10.226, 9.54, 18.033], [8.842, 8.196, 18.658], [2.512, 9.645, 18.699], [3.409, 1.472, 10.772], [0.347, 7.308, 10.544], [5.657, 4.065, 14.184], [4.302, 5.813, 17.832], [3.27, 6.49, 14.72], [5.509, 9.65, 15.658], [0.775, 6.12, 17.305], [-0.041, 0.392, 13.799], [3.112, 9.885, 13.855], [8.419, 9.8, 9.412], [4.215, 8.331, 13.841]]}, "run_times": ["melt and quench of 2 cells with the learned potential PET-MAD, 64 runs (158 atoms): 1,985 to 5,179 s each on 4 vCPUs (AMD EPYC, Intel Xeon).", "r²SCAN relaxation, 127 runs (158 atoms): 90 to 595 s each on 16 vCPUs (AMD EPYC, Intel Xeon).", "HSE06 single point, 4 runs (158 atoms): 403 to 1,016 s each on 16 vCPUs (AMD EPYC, Intel Xeon)."]}